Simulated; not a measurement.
{"formula": "BaPtGa3", "space_group": "I4mm", "property": "surface energy and work function", "of": {"face": "(1 1 2)", "terminations": ["Pt, with BaGa2 at 0.74 Å beneath it as cut", "Ga, with BaGa2 at 0.58 Å beneath it as cut"]}, "method": {"name": "r²SCAN on a slab", "program": "dft", "known_error": "In our r²SCAN tests, work functions were 0.2 eV too low on average and up to 0.7 (37 faces of 16 crystals), and five elements' mean surface energies within 21% of measurement; compounds' are untested."}, "notes": ["The surface stress is rough: in our test on one face of a metal, it went from 0.8 to 1.9 N/m with the mesh and the thickness.", "The cut breaks 15.1 Ba–Ga (3.39 to 3.51 Å), 10.1 Ga–Ga (2.74 to 3.20 Å), 5.0 Ba–Pt (3.51 Å) and 5.0 Pt–Ga (2.57 Å) bonds per nm², for the two new faces together.", "The slab's two sides differ, so its energy and stress are their means, and any pair of numbers is in the order of the terminations.", "The slab is bare and stoichiometric. A learned potential (PET-OMat) chose its cut and starting positions, from which r²SCAN relaxed it, with its middle held. A reconstruction may have been missed, and no other thickness was tried.", "The values leave out spin–orbit coupling."], "structure": {"cell": {"a": 4.522, "c": 10.679}, "sites": [["Ba", "2a", 0, 0, 0], ["Pt", "2a", 0, 0, 0.365], ["Ga", "2a", 0, 0, 0.606], ["Ga", "4b", 0, 0.5, 0.2512]], "relaxed_in": "r²SCAN", "starting_structure": "a calculated one from the Alexandria database", "slab": {"atoms": 30, "thickness_A": 16.5, "surface_cell": {"a": 6.22, "b": 6.39, "gamma": 90.0}}}, "values": {"mean_surface_energy_J_per_m2": 0.79, "work_function_eV": [3.26, 3.33], "mean_tensile_surface_stress_averaged_over_directions_N_per_m": 0.6, "outer_atoms_move_out_from_slab_middle_A": [{"Pt": -0.45}, {"Ga": -0.24}]}, "ground_state": {"method": "r²SCAN", "program": "dft", "energy_above_hull_meV_per_atom": 8, "magnetic_order": "none"}, "run_times": {"this_property": ["The learned potential PET-OMat, first guess at the structure, which DFT may not use (5 atoms): 9 s on 4 vCPUs (AMD EPYC).", "The learned potential PET-OMat, screening and relaxations of candidate slabs, 3 runs (at most 112 atoms): from 26 s (1 face) to 2.6 min (12 faces) on 16 vCPUs, summing to 3.8 min.", "r²SCAN relaxation in a fixed cell, 4 runs (cell with vacuum, 5 steps): from 38 s (30 atoms, 36 k-points) to 4.2 min (40 atoms, 30 k-points) on 16 vCPUs, summing to 6.5 min.", "r²SCAN single point, 6 runs: from 22 s (10 atoms, 1,053 k-points) to 5.5 min (40 atoms, 63 k-points, cell with vacuum) on 16 vCPUs, summing to 11 min.", "r²SCAN single point, 2 runs (5 atoms): 36 s (2,304 k-points) and 3.0 min (1,944 k-points) on 4 vCPUs.", "Together these used 5.8 vCPU-hours.", "These runs were for 4 cuts of its faces together."]}}